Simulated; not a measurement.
{"formula": "ZrSb", "space_group": "P6_3/mmc", "property": "Bader charges", "method": {"name": "r²SCAN+rVV10, with Bader's analysis of the density", "program": "our DFT code", "known_error": "In our tests on over 100 crystals, our DFT code's and VASP's mean charges of an element differed by 0.01 e in the median, and by about 0.3 e at most, in perchlorates, where our DFT code's match a calculation with all the electrons."}, "notes": ["Sites are numbered by element in the order of the structure's list, and are given only where an element's atoms differ by 0.05 e or more.", "A Bader charge is not an oxidation state: in a salt it's usually smaller, and in an alloy it also counts how the atoms share the space.", "Our own script averages the atoms' charges, and gives any maximum of the density on a bond between two like atoms of a non-metal or metalloid to those atoms.", "Electrons between the atoms, as in an electride, count as an atom's unless the density has a maximum there.", "The values leave out spin–orbit coupling."], "structure": {"cell": {"a": 4.106, "c": 13.561}, "sites": [["Zr", "4f", "1/3", "2/3", 0.6179], ["Sb", "2a", 0, 0, 0], ["Sb", "2c", "1/3", "2/3", 0.25]], "relaxed_in": "r²SCAN+rVV10", "starting_structure": "a calculated one from the Open Quantum Materials Database"}, "values": {"mean_charges_e": {"Zr": 1.46, "Sb": -1.46}, "charges_of_unlike_sites_e": {"Sb1": -1.56, "Sb2": -1.35}, "mean_basin_volumes_Å3": {"Zr": 16.2, "Sb": 33.3}}, "ground_state": {"method": "r²SCAN+rVV10", "program": "our DFT code", "energy_above_hull_meV_per_atom": 32, "magnetic_order": "none"}, "notes_on_the_results": {"notes": ["The remaining notes are on the crystal's structure and ground state.", "The crystal lies 32 meV per atom above another structure of this formula, one from the Materials Project in space group Cmcm."]}, "run_times": {"this_property": ["Our DFT code, r²SCAN+rVV10 single point with Bader charges (8 atoms, 576 k-points): 34 s on 4 vCPUs (Intel Xeon)."]}}